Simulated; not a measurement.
{"formula": "AlP", "space_group": "F-43m", "property": "relaxed structure and ground state", "method": {"name": "revPBE", "program": "dft", "in_general": "The crystal is relaxed with density functional theory in a plane-wave PAW code, using revPBE, a GGA functional, with spin. DFT starts from a learned potential's guess (PET-MAD or PET-OMat) where that lies near the starting structure, and from the starting structure too where the guess goes far. A few collinear magnetic orders are tried wherever a moment survives, and the relaxation keeps the starting symmetry unless such an order lowers it. All this is at 0 K, for perfectly ordered crystals, without zero-point energy, spin–orbit coupling, a Hubbard U or long-range dispersion forces."}, "structure": {"cell": {"a": 5.535}, "sites": [["Al", "4a", 0, 0, 0], ["P", "4c", 0.25, 0.25, 0.25]], "relaxed_in": "revPBE", "starting_structure": "a measured one from the Crystallography Open Database", "before_relaxation": {"space_group": "F-43m", "cell": {"a": 5.451}, "sites": [["Al", "4a", 0, 0, 0], ["P", "4c", 0.25, 0.25, 0.25]]}}, "values": {"volume_Å3_per_atom": 21.2, "density_g_per_cm3": 2.27, "formation_energy_eV_per_atom": -0.629, "band_gap_eV": 1.72, "least_direct_gap_eV": 3.06, "magnetic_order": "none"}, "measured": ["Measured at an unlisted temperature: a = 5.451 Å (Wyckoff, Crystal Structures, volume 1, 1963; COD 9008831). That cell is probably in the old kX units, and so may be 0.2% too short. The relaxed volume is 4.7% larger."], "notes_on_the_results": {"notes": ["Relaxed AlP: space group F-43m, 2 atoms in the primitive cell, 21.20 Å³ per atom, 2.27 g/cm³", "Neighbours: Al has 4 P at 2.40 Å [AlP₄ tetrahedron]. P has 4 Al at 2.40 Å. The shortest Al–Al distance is 3.91 Å.", "Formation energy: −0.629 eV per atom, from fcc Al (space group Fm-3m) and black P (space group Cmce; measured enthalpies start from red P or else from white P, which lies higher).", "Magnetism: no moments survive from a start with parallel spins.", "Band gap (revPBE): 1.72 eV, indirect, from Γ to X. The least direct gap is 3.06 eV, at Γ."]}, "run_times": {"this_calculation": ["The learned potential PET-MAD, first guess at the structure, which DFT may not use (2 atoms): 13 s on 4 vCPUs (AMD EPYC).", "revPBE single point, 2 runs (2 atoms): 1 s (6×6×6 k-mesh, spin-polarised) and 1 s (1,024 k-points) on 4 vCPUs (Intel Xeon).", "revPBE relaxation (2 atoms, 6×6×6 k-mesh, 5 steps): 2 s on 4 vCPUs (Intel Xeon).", "revPBE single point with band energies, 4 runs (2 atoms, 6×6×6 k-mesh): from 1 s (bands at 68 k-points) to 2 s (bands at 11 k-points) on 4 vCPUs (Intel Xeon), summing to 5 s.", "Together these used 88 vCPU-seconds."]}}